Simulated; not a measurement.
{"title": "Selective deposition: a molecule's loss from a full layer of butanal on hydroxylated monoclinic ZrO₂(-111), with 4.5 bridging OH per nm², by heat", "notation": "A star marks what is bound to the surface. Where an atom or a bond is called the face's, it may be the layer's.", "scope": "Only a few sorts of loss were searched, and “the by-product” is whatever leaves the layer. The molecule's going back as it came isn't among them. A step that takes a proton of the face's was tried only for a molecule with one nearby. No other isomer of what leaves was searched.", "series": [{"series": "Selective deposition: a molecule's loss from a layer of butanal on each surface, by heat", "what_changes": "the surface"}, {"series": "Selective deposition: a molecule's loss from a layer of each inhibitor on hydroxylated monoclinic ZrO₂(-111), with 4.5 bridging OH per nm², by heat", "what_changes": "the inhibitor"}], "method": {"slab": "The slab was cut from the bulk crystal, with 3 trilayers, of which the lowest is held. Water was split on it, at places that were sought with the learned potential PET-MAD and ranked in r²SCAN+rVV10. Its back has the same ending, which is held too. It carries a layer of C₄H₉O from butanal, held by C–O and O–Zr bonds, in place of some of the face's H (butanal + H* → C₄H₉O*), with 4 in the cell, or 3.0 per nm². Learned potentials proposed that packing, and it's full by our own criterion. For each sort of loss up to three molecules were tried, from the half that the potential finds better held (or the nearest pairs, for a disulfide), and the easiest is given. A weaker one may go sooner, and the last ones later. For this record DFT relaxed all but the 45 held atoms of the slab's 178 (Zr₃₆C₁₆H₄₄O₈₂), in a periodic cell of 11.97 by 12.18 Å at 114° (1.33 nm²) that is 30 Å high.", "dft": "Plane-wave PAW DFT, with a cutoff of 540 eV (around which the plane waves fade out), the Γ point alone, Gaussian smearing of 0.01 eV and a dipole correction. Each gas is one molecule in a box, at the same cutoff. Structures were converged on r²SCAN+rVV10's own forces, to 0.03 eV/Å unless a doubt says otherwise, by our optimiser, in which a learned potential only chooses the next point. Each energy is then a single point with a search for lower electronic states, magnetic ones included. The values in HSE06-D3(BJ), optB88-vdW, rev-vdW-DF2 and ωB97M-V are such single points on r²SCAN+rVV10's structures, and not those methods' own minima or saddles.", "search_for_reactions": "The sorts of reaction were chosen by rule, from the molecule's groups and the face's sites. Each was searched with the potential PET-MAD (PET-MAD-S 1.6, learned from r²SCAN without spin), with D3(BJ) added, from many conformers at a few sites of each kind, by climbing from half-made bonds and by driving them. DFT followed the likeliest paths of the likeliest sorts, going by their tops and by how firmly their products are held. A product is its own path's, and a lower one may lie at another site. A saddle has a negative curvature in DFT, and was followed down on both sides. No barrier was searched for between the layer and a path's own start. A lower path, or another reaction altogether, may exist.", "warnings": "The optimiser's points go through the program's interface for dynamics, which can warn of a trajectory's energy whenever the search jumps to an unrelated structure. A real change of electronic state at a given structure shows against its single point, and is then listed as a doubt.", "states": "All of these are r²SCAN+rVV10's, unless a key names another method. An atom's number is its place in the cell, and a bonded neighbour is any atom within about 1.3 times the sum of the covalent radii, which at a saddle can be a mere contact. Energies count from the surface before the step, with any arriving gas far away. An imaginary wavenumber is from DFT's curvature along a direction that the optimiser's model gave, so its size is a lower limit. A slab's gap and edges are those of the whole thin slab at its k-points, surface states and underside included, so they aren't the material's own. Where a molecule has no bound empty level, its LUMO is a state of its box. The dipole is the whole cell's, and is positive where its positive end is on top. Lists of vibrations hold the other atoms still, and so can give a smaller imaginary one. Positions are those of the molecule and the atoms that hold it, with the vacuum along +z."}, "known_errors": ["This method's transition states missed our check against measurements: r²SCAN+rVV10 put 18 of 19, mostly of small molecules on silicon and metals, lower against the gas than experiments do, and was off by 0.38 eV on average (76% of their mean size, or 3.7 decades in a rate at 250 °C), and rev-vdW-DF2 by 0.30 eV (59%). A second check judged r²SCAN+rVV10's mean errors by pass marks that we fixed beforehand. Its measurements are mostly of small molecules, and its desorptions mostly of weakly bound ones, near 200 K. The 55 free-energy barriers to desorption from metals were 22% off, mostly too high, which passes, but is no better than guessing one value for all (rev-vdW-DF2 was 30% off, mostly too low, and misses). Without Au and Ag r²SCAN+rVV10's error is 32%, which would miss. The 31 on bare oxides and graphite were 18% off, which passes (rev-vdW-DF2 was 29% off, and misses). The 20 prefactors of desorption were 1.5 decades off, mostly too high, which only just passes, but is no better than guessing one value for all. The 16 free-energy barriers to a first reaction on metals were 26% off, mostly too low, which misses (rev-vdW-DF2 was 26% off, mostly too low, and misses). The 14 free-energy barriers to a layer's decomposition on metals were 51% off, mostly too high, which misses, and is no better than guessing one value for all (rev-vdW-DF2 was 50% off, and misses). The worst was four times too high, in a perfect layer that left its fragments no free site, and 3 more layers gave no value. The 10 chances that a precursor reacts at a collision were 4.2 decades off, too high in 8, which misses, and is no better than guessing one value for all (rev-vdW-DF2 was 4.0 decades off, too high in 8, and misses). About half of those references are our estimates from the dose that saturates a face, whereas the calculation is for its best site. The 12 chances that H₂ or CH₄ reacts at a collision with a metal were 1.6 decades off, too high in 12, which passes (rev-vdW-DF2 was 1.0 decades off, too high in 10, and passes). The 43 full layers' densities were 27% off, which misses. On metals the outcome was right for 42 of 43 molecules that react on heating, and 18 of 27 that leave whole, which misses. Another 5 of its slowest cases hadn't ended. No rate was checked for a precursor of Mo, Ru or Hf, on a native oxide, or for any precursor on a layer.", "Outside the rates, energies are electronic ones, extrapolated to no smearing, with no zero-point, thermal or entropy terms and no spin–orbit coupling. They hold for this slab and coverage, and the slab's size wasn't varied for this case.", "The layer is one small, perfect patch, and its neighbours' rearranging adds noise to every energy. A molecule beside a gap, a step or an earlier loss may go much sooner. One that has made further bonds to the face or to its neighbours, which this layer leaves out, may go much later.", "These are calculated steps on ideal slabs, and no forecast of whether or where a film grows, even where the methods agree. A rule that we built on such steps called 22 of 50 published cases of selective deposition rightly (44%), where always saying “no selectivity” gets 25."], "reactions": [{"sort": "leaving with a proton of the face's", "equation": "C₄H₉O₂* + H* → C₄H₁₀O₂", "reacting_bonds": {"where_the_path's_search_began": "with the proton of an OH bonded to two Zr, for the second molecule that was tried", "bonds_to_form": ["H121–O120"], "bonds_to_break": ["O115–H121"], "bonds_free_to_break_or_stay": ["O128–Zr104", "O120–Zr99"]}, "outcome": "One saddle was found on the path.", "reference": "Its energies count from another form of the surface, 0.03 eV below the prepared one in r²SCAN+rVV10.", "values": [{"quantity": "energy of the highest saddle, from the surface before it", "eV": {"r²SCAN+rVV10": 0.99, "HSE06-D3(BJ)": 1.06, "optB88-vdW": 0.89, "rev-vdW-DF2": 0.85, "ωB97M-V": 1.14}, "agreement": "The slab's 5 methods with dispersion agree on the sign, and span 0.29 eV, or 29% of r²SCAN+rVV10's value."}, {"quantity": "reaction energy with all the products on the surface, from the surface before it", "eV": {"r²SCAN+rVV10": 0.76, "HSE06-D3(BJ)": 0.75, "optB88-vdW": 0.66, "rev-vdW-DF2": 0.62, "ωB97M-V": 0.86}, "agreement": "The slab's 5 methods with dispersion agree on the sign, and span 0.24 eV, or 32% of r²SCAN+rVV10's value."}, {"quantity": "reaction energy with the by-product in the gas, from the surface before it", "eV": {"r²SCAN+rVV10": 2.6, "HSE06-D3(BJ)": 2.53, "optB88-vdW": 2.5, "rev-vdW-DF2": 2.23, "ωB97M-V": 2.76}, "agreement": "The slab's 5 methods with dispersion agree on the sign, and span 0.53 eV, or 20% of r²SCAN+rVV10's value."}, {"quantity": "desorption energy of the by-product, which includes the surface's relaxation afterwards, with no barrier searched for", "eV": {"r²SCAN+rVV10": 1.84, "HSE06-D3(BJ)": 1.78, "optB88-vdW": 1.85, "rev-vdW-DF2": 1.61, "ωB97M-V": 1.91}, "agreement": "The slab's 5 methods with dispersion agree on the sign, and span 0.30 eV, or 16% of r²SCAN+rVV10's value."}], "states": [{"state": "the path's start", "is": "a minimum", "energy_eV": 0.0, "lengths_Å": {"H121–O120": 2.69, "O115–H121": 0.96, "O128–Zr104": 2.35, "O120–Zr99": 2.15}}, {"state": "the saddle", "is": "a saddle", "energy_eV": 0.99, "lengths_Å": {"H121–O120": 1.18, "O115–H121": 1.36, "O128–Zr104": 2.43, "O120–Zr99": 2.46}, "angles_deg": {"O115–H121–O120": 161, "Zr99–O120–H121": 124}, "imaginary_wavenumber_per_cm": 1019, "bonded_neighbours_Å": {"Zr99": "O111 2.04, O106 2.14, O96 2.14, O90 2.16, O78 2.17, O87 2.20, O120 2.46", "Zr104": "O83 2.02, O109 2.09, O87 2.11, O106 2.22, O113 2.24, O116 2.25, O128 2.43", "O115": "Zr92 2.04, Zr105 2.16", "O120": "H121 1.18, C127 1.41, Zr99 2.46", "H121": "O120 1.18, Zr92 2.31", "O128": "H123 0.99, C127 1.44, Zr104 2.43"}, "bader_charges_e": {"Zr99": 2.66, "Zr104": 2.69, "O115": -1.28, "O120": -1.24, "H121": 0.61, "O128": -1.18}, "gap_eV": {"r²SCAN+rVV10": 4.23, "HSE06-D3(BJ)": 5.34}, "dipole_e_Å": 0.42}, {"state": "the path's end", "is": "a minimum", "energy_eV": 0.76, "lengths_Å": {"H121–O120": 0.98, "O115–H121": 2.39, "O128–Zr104": 2.41, "O120–Zr99": 2.42}, "bonded_neighbours_Å": {"Zr99": "O111 2.06, O106 2.13, O90 2.13, O96 2.14, O78 2.16, O87 2.18, O120 2.42", "Zr104": "O83 2.01, O109 2.07, O87 2.10, O106 2.22, O116 2.26, O113 2.29, O128 2.41", "O115": "Zr92 1.99, Zr105 2.03", "O120": "H121 0.98, C127 1.43, Zr99 2.42", "H121": "O120 0.98", "O128": "H123 1.01, C127 1.41, Zr104 2.41"}, "bader_charges_e": {"Zr99": 2.67, "Zr104": 2.69, "O115": -1.25, "O120": -1.2, "H121": 0.61, "O128": -1.21}, "gap_eV": {"r²SCAN+rVV10": 4.24, "HSE06-D3(BJ)": 5.34}, "dipole_e_Å": 0.54}, {"state": "the surface after the step", "is": "a minimum", "bonded_neighbours_Å": {"Zr99": "O111 2.07, O106 2.10, O96 2.11, O78 2.11, O90 2.11, O87 2.16", "Zr104": "O83 1.99, O109 2.08, O87 2.11, O113 2.16, O106 2.21, O116 2.24", "O115": "Zr92 1.97, Zr105 1.99"}, "bader_charges_e": {"Zr99": 2.64, "Zr104": 2.67, "O115": -1.22}, "gap_eV": {"r²SCAN+rVV10": 4.23, "HSE06-D3(BJ)": 5.32}, "band_edges_from_the_vacuum_eV": {"r²SCAN+rVV10": {"highest_filled": -6.02, "lowest_empty": -1.79}, "HSE06-D3(BJ)": {"highest_filled": -6.72, "lowest_empty": -1.41}}, "dipole_e_Å": 0.23}, {"state": "the leaving gas", "is": "a molecule of C₄H₁₀O₂", "lengths_Å": {"H121–O120": 0.96}, "bonded_neighbours_Å": {"O120": "H121 0.96, C127 1.41", "H121": "O120 0.96", "O128": "H123 0.96, C127 1.41"}, "bader_charges_e": {"O120": -1.13, "H121": 0.56, "O128": -1.13}, "homo_lumo_gap_eV": {"r²SCAN+rVV10": 6.62, "HSE06-D3(BJ)": 7.27}}], "vibrations_at_its_top": {"method": "r²SCAN+rVV10, harmonic, with imaginary wavenumbers written as negative", "moving_atoms": "C4H10O4", "zero_point_energy_less_the_reactants_eV": -0.09, "wavenumbers_per_cm": [3290, 3105, 3085, 3073, 3052, 3043, 3014, 3013, 3006, 1627, 1501, 1493, 1482, 1478, 1462, 1403, 1395, 1378, 1355, 1331, 1295, 1278, 1246, 1144, 1136, 1095, 1044, 965, 947, 894, 871, 764, 745, 651, 566, 551, 545, 520, 494, 479, 387, 344, 313, 294, 253, 237, 228, 180, 158, 120, 98, 78, 46, -1007]}, "positions_Å": {"the saddle": "O78 1.67 5.68 12.10; O83 6.11 6.56 13.17; O87 3.36 7.43 13.45; O90 2.48 3.79 13.73; Zr92 2.20 9.24 14.01; O96 0.86 7.60 13.84; Zr99 2.04 5.85 14.23; Zr104 5.05 7.35 14.70; Zr105 -0.47 10.93 14.79; O106 3.99 5.43 15.01; O109 6.44 8.92 14.72; O111 0.18 5.28 14.84; O113 4.02 9.30 15.10; O115 1.09 9.72 15.66; O116 6.70 6.22 15.74; O120 2.02 7.44 16.11; H121 1.49 8.49 16.08; H123 4.11 8.59 16.66; C124 0.65 6.04 18.80; C125 0.88 7.54 18.79; C126 2.33 7.91 18.45; C127 2.86 7.21 17.22; O128 4.20 7.65 16.95; H129 1.39 5.52 19.41; H130 0.70 5.64 17.78; H131 -0.34 5.78 19.19; H132 0.22 8.01 18.06; H133 0.63 7.98 19.76; H134 2.99 7.66 19.28; H135 2.41 8.99 18.28; H136 2.95 6.13 17.36", "the surface after the step": "O78 1.64 5.69 12.10; O83 6.10 6.57 13.14; O87 3.29 7.37 13.42; O90 2.50 3.76 13.71; Zr92 2.11 9.28 14.17; O96 0.96 7.55 14.48; Zr99 2.05 5.77 14.18; Zr104 5.02 7.34 14.62; Zr105 -0.50 10.97 14.80; O106 3.92 5.48 15.09; O109 6.41 8.89 14.67; O111 0.16 5.18 14.77; O113 3.98 9.15 15.16; O115 1.09 10.11 15.63; O116 6.64 6.26 15.75"}}], "rates": {"about": "Rates are by transition-state theory, from each named method's energies on r²SCAN+rVV10's structures, with a value for each temperature. The spread is the range of the methods' logarithms. rev-vdW-DF2 and optB88-vdW are close kin, so their agreement shows little. Gases are ideal, with their translation, rigid rotation, symmetry number and spin. Calculated vibrations are r²SCAN+rVV10's harmonic ones, of the whole molecule and of the surface's light atoms that it engages. A small imaginary one counts as real, and any under 50 cm⁻¹ is raised to that. Every site is taken to cover 0.2 nm², to match the calculated one, to ignore its neighbours and to trap each molecule that strikes it while it's empty. Desorption follows from that by detailed balance. “At once” marks a constant over kT/h, about 10¹³ s⁻¹, where this theory fails and no spread is given. A reaction's rate is how fast an unreacted site is converted for good, if that were its only reaction. A layer's group that leaves as a molecule counts as lost only once it's in the gas. Tunnelling, other conformers and a weakly bound molecule's free gliding are left out, so the spread isn't the whole error. These are single steps on an ideal face, and not rates of growth.", "celsius": [150, 250, 350, 450], "reactions": [{"equation": "C₄H₉O₂* + H* → C₄H₁₀O₂", "vibrations": "calculated", "over_its_transition_state": {"log10_prefactor_per_second_at_250_C": 12.4, "arrhenius_activation_energy_eV_at_250_C": {"r²SCAN+rVV10": 0.89, "rev-vdW-DF2": 0.75, "optB88-vdW": 0.8, "HSE06-D3(BJ)": 0.96, "ωB97M-V": 1.04}, "log10_rate_constant_per_second": {"r²SCAN+rVV10": [1.8, 3.8, 5.2, 6.2], "rev-vdW-DF2": [3.4, 5.1, 6.3, 7.1], "optB88-vdW": [2.9, 4.7, 5.9, 6.8], "HSE06-D3(BJ)": [0.9, 3.1, 4.6, 5.7], "ωB97M-V": [0.0, 2.3, 3.9, 5.1], "spread": [3.4, 2.8, 2.4, 2.0]}}, "log10_reverse_rate_constant_per_second": {"r²SCAN+rVV10": [11.0, 11.2, 11.4, 11.6], "rev-vdW-DF2": [11.0, 11.3, 11.4, 11.6], "optB88-vdW": [10.9, 11.2, 11.4, 11.5], "HSE06-D3(BJ)": [10.0, 10.5, 10.8, 11.0], "ωB97M-V": [10.3, 10.7, 11.0, 11.2], "spread": [1.0, 0.8, 0.6, 0.6]}, "desorption_of_its_by_product": {"log10_prefactor_per_second_at_250_C": 18.7, "arrhenius_activation_energy_eV_at_250_C": {"r²SCAN+rVV10": 1.75, "rev-vdW-DF2": 1.52, "optB88-vdW": 1.76, "HSE06-D3(BJ)": 1.69, "ωB97M-V": 1.82}, "log10_rate_constant_per_second": {"r²SCAN+rVV10": [-2.2, 1.8, 4.5, 6.4], "rev-vdW-DF2": [0.5, 4.0, 6.4, 8.0], "optB88-vdW": [-2.3, 1.8, 4.5, 6.4], "HSE06-D3(BJ)": [-1.5, 2.4, 5.0, 6.9], "ωB97M-V": [-3.0, 1.2, 4.0, 6.0], "spread": [3.5, 2.8, 2.4, 2.0]}}, "log10_rate_per_site_per_second": {"r²SCAN+rVV10": [-11.4, -5.7, -1.8, 1.0], "rev-vdW-DF2": [-7.1, -2.1, 1.2, 3.6], "optB88-vdW": [-10.3, -4.7, -1.0, 1.7], "HSE06-D3(BJ)": [-10.6, -5.0, -1.2, 1.5], "ωB97M-V": [-13.4, -7.2, -3.1, -0.1], "spread": [6.3, 5.1, 4.3, 3.7]}}]}, "notes_on_the_results": {"doubts": ["Every OH bridges two Zr, whereas half of those on the like face of HfO₂ are terminal, so the two differ in their sites as well as their cation."]}, "run_times": ["r²SCAN+rVV10 relaxation, with the learned potential PET-MAD choosing the steps, 3 runs (162 to 178 atoms): 57 to 173 s each on 16 vCPUs (AMD EPYC, Intel Xeon).", "r²SCAN+rVV10 single point, with a search for lower electronic states, 8 runs (162 to 178 atoms): 98 to 375 s each on 16 vCPUs (AMD EPYC, Intel Xeon).", "search for the step's paths with the learned potential PET-MAD and D3(BJ) (178 atoms): 2,014 s on 32 vCPUs (AMD EPYC).", "r²SCAN+rVV10 search for saddles and their ends in the DFT code, with the learned potential PET-MAD choosing the steps (178 atoms): 1,177 s on 16 vCPUs (Intel Xeon).", "r²SCAN+rVV10 relaxation of a molecule in the DFT code, with the learned potential PET-MAD choosing the steps (16 atoms): 99 s on 8 vCPUs (Intel Xeon).", "r²SCAN+rVV10 single point of a molecule in the DFT code, with a search for lower electronic states (16 atoms): 86 s on 8 vCPUs (Intel Xeon).", "rev-vdW-DF2 single point of a molecule in the DFT code, with a search for lower electronic states (16 atoms): 137 s on 8 vCPUs (Intel Xeon).", "optB88-vdW single point of a molecule in the DFT code, with a search for lower electronic states (16 atoms): 135 s on 8 vCPUs (Intel Xeon).", "HSE06-D3(BJ) single point of a molecule in the DFT code, with a search for lower electronic states (16 atoms): 118 s on 8 vCPUs (Intel Xeon).", "ωB97M-V single point of a molecule in the DFT code, with a search for lower electronic states (16 atoms): 238 s on 8 vCPUs (Intel Xeon).", "rev-vdW-DF2 single point, with a search for lower electronic states (178 atoms): 67 s on 16 vCPUs (AMD EPYC).", "optB88-vdW single point, with a search for lower electronic states (178 atoms): 73 s on 16 vCPUs (Intel Xeon).", "HSE06-D3(BJ) single point, with a search for lower electronic states (178 atoms): 21 s on one H100.", "ωB97M-V single point, with a search for lower electronic states (178 atoms): 72 s on one H100.", "rev-vdW-DF2 single points on 3 structures in the DFT code, with a search for lower electronic states (178 atoms): 263 s on 16 vCPUs (AMD EPYC).", "optB88-vdW single points on 3 structures in the DFT code, with a search for lower electronic states (178 atoms): 497 s on 16 vCPUs (Intel Xeon).", "HSE06-D3(BJ) single points on 3 structures in the DFT code, with a search for lower electronic states (178 atoms): 1,297 s on 16 vCPUs (AMD EPYC).", "ωB97M-V single points on 3 structures in the DFT code, with a search for lower electronic states (178 atoms): 4,937 s on 16 vCPUs (AMD EPYC).", "r²SCAN+rVV10 force constants by finite differences in the DFT code, 9 runs (162 to 178 atoms): 101 to 1,887 s each on 16 vCPUs (AMD EPYC, Intel Xeon).", "r²SCAN+rVV10 force constants by finite differences in the DFT code (16 atoms): 443 s on 8 vCPUs (AMD EPYC)."]}